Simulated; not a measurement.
{"formula": "BaPdTeO6", "space_group": "P312", "property": "piezoelectric response", "method": {"name": "r²SCAN, from the Berry phases and stresses of strained cells, the Born charges and the vibrations at Γ, at 0 K", "program": "dft", "known_error": "In our tests of r²SCAN on three crystals like wurtzite, d₃₃ was 2 to 20% from the measured one, and a soft crystal's coefficients, or those whose electrons' and atoms' parts largely cancel, can be much further off."}, "notes": ["The coefficients are the independent ones of one domain, in Voigt's notation, with x along a and y in the plane of a and b. e is for a held strain, and d for a free crystal. Both change sign in the inverted crystal.", "The values leave out spin–orbit coupling.", "The remaining notes are on the crystal's structure and ground state.", "In our tests on compounds of Rh, Ir, Pd, Pt or Au with oxygen or a halogen, the gap in r²SCAN was typically 30 to 50% narrower than HSE06's, which may itself be too wide."], "structure": {"cell": {"a": 5.22, "c": 5.841}, "sites": [["Ba", "1a", 0, 0, 0], ["Pd", "1d", "1/3", "2/3", 0.5], ["Te", "1f", "2/3", "1/3", 0.5], ["O", "6l", 0.3798, 0.0095, 0.6873]], "relaxed_in": "r²SCAN", "starting_structure": "a calculated one from the Alexandria database"}, "values": {"largest_longitudinal_e_C_per_m2": 0.34, "largest_longitudinal_d_pC_per_N": 4.2, "largest_shear_d_pC_per_N": 9.1, "size_of_hydrostatic_d_pC_per_N": 0.0, "largest_longitudinal_g_mV_m_per_N": 40.7, "largest_thickness_coupling_k2_percent": 0.6, "largest_shear_thickness_coupling_k2_percent": 2.7, "largest_clamped_film_e31f_C_per_m2": 0.52, "largest_harvesting_figure_GPa": 2.7, "e_C_per_m2": {"e14": -0.06, "e22": -0.34}, "d_pC_per_N": {"d14": -5.0, "d22": -4.2}, "elastic_constants_GPa": {"C11": 194, "C12": 97.4, "C13": 58.9, "C33": 123, "C44": 36.6, "C15": -14.5}}, "ground_state": {"method": "r²SCAN", "program": "dft", "energy_above_hull_meV_per_atom": 0, "magnetic_order": "none"}, "notes_on_the_results": {"notes": ["The longitudinal e is largest in size along the lattice's [1 −1 0], at −0.34 C/m². Of that, +0.12 comes from the electrons with the atoms held, and −0.46 from the atoms' shifts, to which the vibration at 491 cm⁻¹ (82% O and 16% Pd, by kinetic energy) gives −0.27.", "A plate's most nearly longitudinal thickness vibration has a coupling k² of up to 0.6%, with the plate's normal along the lattice's [1 −1 0]. Along it, the static permittivity with the cell held is 11.4, and the stiffness against stretching is 194 GPa. A shear thickness vibration's k² is up to 2.7%, with the normal along (x, y, z) = (−0.95, 0.00, 0.32). Its motion is along (x, y, z) = (0.00, 1.00, 0.00), with an e of 0.32 C/m² in size and a stiffness at zero field of 38.2 GPa. The static permittivity along that normal is 11.0.", "In a film that its substrate holds in the plane, the transverse coefficient e₃₁,f, which is the charge on its faces for a stretch in the plane, is up to 0.52 C/m² in size, with the film's normal along the lattice's [1 −1 0]. With that normal, e₃₁,f is +0.52 C/m² for a stretch along (x, y, z) = (0.49, 0.85, −0.20), against +0.09 for one across that. Of the +0.52, −0.28 comes from the electrons with the atoms held, and +0.80 from the atoms' shifts, to which the vibration at 491 cm⁻¹ (82% O and 16% Pd, by kinetic energy) gives +0.50. The harvesting figure e₃₁,f²/ε is up to 2.7 GPa, with the normal along the lattice's [1 −1 0], where the film's relative permittivity is 11.5.", "In size, the largest longitudinal d is 4.2 pC/N, along the lattice's [1 −1 0]. The largest voltage coefficient g of a plate with electrodes on its faces, which is d over the free crystal's permittivity, both along its normal, is 40.7 mV m/N, along the lattice's [1 −1 0]. The largest shear coefficient of any cut is 9.1 pC/N in size, with the field along (x, y, z) = (−0.96, 0.00, 0.26), and the shear in a plane that contains the field. The crystal isn't polar, so an equal pressure on all sides gives no polarisation."]}, "run_times": {"this_property": ["r²SCAN DFPT Γ-point phonons, permittivity and Born charges with their ground state (9 atoms, 5×5×5 k-mesh, further k-points of its own for the field's response): 25 s on 16 vCPUs (AMD EPYC).", "r²SCAN single point with Berry-phase polarisation, 5 runs (9 atoms, 5×5×5 k-mesh): 11 to 15 s each on 4 vCPUs (AMD EPYC), summing to 68 s.", "Together these used 11 vCPU-minutes."]}}